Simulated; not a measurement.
{"formula": "YTa2Ru3", "space_group": "P4/mmm", "property": "electric field gradients and quadrupole couplings", "method": {"name": "r²SCAN", "program": "dft", "known_error": "In our tests on 74 crystals, none a known magnet or with a U, 83 quadrupole couplings lay typically 10% from the measured ones, but small ones can be far off, and in four salts with nearly degenerate d orbitals Fe's Mössbauer splittings were mostly 1.6 to 3 times too large."}, "notes": ["The gradients are for atoms at rest. Vzz is the tensor's principal value of largest size. A coupling is the size of eQVzz/h, for the isotope's tabulated quadrupole moment Q (Stone, IAEA, INDC(NDS)-0833, 2021). A site's number counts its element's sites in the structure's order.", "Spin–orbit coupling is left out, which can move the gradients at and beside Ta. In our tests it moved some heavy elements' by next to nothing, and Bi's in Bi₂Se₃ by over half.", "The gradients are those of the magnetic state, whose order, uneven filling of the orbitals or slight distortion can give a site a gradient or an asymmetry that the structure's symmetry forbids. Where it makes a site's atoms differ, the largest is given. An NQR line leaves out the hyperfine field of that order, which would split it.", "The remaining notes are on the crystal's structure and ground state.", "r²SCAN can give a metal moments that are too large, or that the real one lacks, and can choose the wrong order."], "caution": "Some of these results are doubtful; see the notes after them.", "values": {"sites": {"Y": {"Vzz_1e21_V_per_m2": -8.85, "asymmetry": 0.0}, "Ta": {"Vzz_1e21_V_per_m2": 5.57, "asymmetry": 0.0, "isotope": "181Ta", "quadrupole_coupling_size_MHz": 427, "highest_NQR_line_MHz": 91.5}, "Ru1": {"Vzz_1e21_V_per_m2": -4.36, "asymmetry": 0.0, "Vzz_axis": "along c (towards a neighbouring Ru)", "isotope": "101Ru", "quadrupole_coupling_size_MHz": 48.5, "highest_NQR_line_MHz": 14.6}, "Ru2": {"Vzz_1e21_V_per_m2": -1.23, "asymmetry": 0.0, "Vzz_axis": "along c", "isotope": "101Ru", "quadrupole_coupling_size_MHz": 13.7, "highest_NQR_line_MHz": 4.11}}}, "structure": {"cell": {"a": 3.16, "c": 10.363}, "sites": [["Y", "1a", 0, 0, 0], ["Ta", "2g", 0, 0, 0.3407], ["Ru", "1d", 0.5, 0.5, 0.5], ["Ru", "2h", 0.5, 0.5, 0.2063]], "relaxed_in": "r²SCAN", "starting_structure": "a calculated one from the Open Quantum Materials Database"}, "ground_state": {"method": "r²SCAN", "program": "dft", "energy_above_hull_meV_per_atom": 0, "magnetic_order": "antiferromagnetic"}, "notes_on_the_results": {"notes": ["At Ru2, a coarser mesh of k-points changes the gradient by 8%.", "By Löwdin's projections, Ru1's d orbitals hold 7.34 electrons, and dxy + dx²−y² − (dxz + dyz)/2 − dz² is −0.01, with z along the axis of Vzz; Ru2's d orbitals hold 7.38 electrons, and dxy + dx²−y² − (dxz + dyz)/2 − dz² is −0.09, with z along the axis of Vzz. These counts move charge from anions to cations, so they compare only between sites with like neighbours, and to about 0.03 electron. A positive imbalance makes Vzz more positive, but uneven p orbitals, which aren't counted, often outweigh it.", "At Y and Ta, a coarser mesh of k-points may change the gradient by up to a quarter, or by 0.04 × 10²¹ V/m² where it is small."]}, "run_times": {"this_property": ["r²SCAN single point with electric field gradients, 2 runs (12 atoms, spin-polarised): 19 s (484 k-points) and 29 s (900 k-points) on 16 vCPUs (AMD EPYC).", "r²SCAN single point (12 atoms, 484 k-points, spin-polarised): 25 s on 16 vCPUs (AMD EPYC).", "Together these used 19 vCPU-minutes."]}}